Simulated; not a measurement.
{"formula": "KSrCoH6", "space_group": "F-43m", "property": "spin–orbit splittings at the band edges", "method": {"name": "r²SCAN with spin–orbit coupling", "program": "dft", "known_error": "In our tests on 11 semiconductors with no atom heavier than tellurium, r²SCAN's split-off energies were typically 5% under the measured ones (in Carrier and Wei, arXiv:cond-mat/0403409), while its gaps are usually too narrow, and its spin splittings have had only one test against measurement (Sakano et al., arXiv:1205.3005)."}, "notes": ["The bands, and so the gap, were made self-consistent with spin–orbit coupling, with no atom moved.", "The remaining notes are on the crystal's structure and ground state.", "The gap in r²SCAN is typically 20 to 30% too narrow, by our tests."], "values": {"r²SCAN_gap_without_the_coupling_eV": 2.4, "r²SCAN_gap_with_the_coupling_eV": 2.34, "valence_top_at": "Γ", "conduction_bottom_at": "X", "valence_split_off_energy_eV": 0.094, "valence_spin_splitting_meV": 0, "valence_spin_splitting_coefficient_α_eV_Å": "under 0.05", "conduction_spin_splitting_meV": 0, "conduction_spin_splitting_coefficient_α_eV_Å": "under 0.05"}, "structure": {"cell": {"a": 7.536}, "sites": [["K", "4a", 0, 0, 0], ["Sr", "4b", 0.5, 0.5, 0.5], ["Co", "4c", 0.25, 0.25, 0.25], ["H", "24g", 0.0448, 0.25, 0.25]], "relaxed_in": "r²SCAN", "starting_structure": "a calculated one, made by putting other elements into a structure from the Materials Project or the Crystallography Open Database and relaxing it with the learned potential PET-OMat"}, "ground_state": {"method": "r²SCAN", "program": "dft", "energy_above_hull_meV_per_atom": 0, "magnetic_order": "none"}, "notes_on_the_results": {"notes": ["Without the coupling, the valence edge at Γ is a threefold level. With it, the edge there is twofold, counting spins, and a fourfold level lies 94 meV lower, which is the split-off energy. The coupling has the reverse of its sign in p orbitals, so papers often give this energy a minus sign.", "Without the coupling, the conduction edge isn't a threefold level that lies clear of the other bands, so it gets no split-off energy.", "Spins at the valence edge: the band's two branches lie within 1 meV of each other. Near Γ they have no splitting that is linear in k, or one with a coefficient under 0.05 eV Å.", "Spins at the conduction edge: the band's two branches lie within 1 meV of each other. Near X they have no splitting that is linear in k, or one with a coefficient under 0.05 eV Å. The fit gives about 0.011, which is too small to be resolved here."]}, "run_times": {"this_property": ["r²SCAN+SOC single point with band energies (9 atoms, 5×5×5 k-mesh, with a search for the band edges over many further k-points): 17 s on 16 vCPUs (Intel Xeon)."]}}